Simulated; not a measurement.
{"formula": "Hf2Fe3Al", "space_group": "P6_3/mmc", "property": "magnetic ground state among collinear orders", "method": {"name": "r²SCAN", "program": "dft", "known_error": "On metals of V to Ni other than oxides and halides in our tests, it told rightly whether a magnet has a net moment or is an antiferromagnet in 82 of 96, made strong magnets' net moments 14% too large on average, and gave moments to 13 of 22 that have no magnetic order. Its competing phases and elements may have used any of our builds. Put on one zero, their energies agreed within 0.13 meV per atom in nine of ten, but about one magnetic run in fifty ended in another state."}, "notes": ["The moments are spins alone, and a site's is that within a sphere whose radius is about 0.4 of its atom's shortest bond.", "The values with spin–orbit coupling rest on a further run, with no atom moved and the spins started along c. All the others leave it out.", "Plain r²SCAN's moments in the antiferromagnetic metals that we tested were about right where the measured ones are large, but 1 to 2 μB too high where those are about 2 μB or less. Plain r²SCAN also gives moments, small or large, to many metals that have no magnetic order."], "caution": "Some of these results are doubtful; see the notes after them.", "values": {"magnetic_order": "antiferromagnetic", "kind_of_order_is_decided_in_this_method": true, "net_moment_μB_per_formula_unit": 0.0, "site_moments_μB": {"Hf": [0.52, -0.52, 0.2, -0.2], "Fe": [2.21, -2.21], "Al": [0.08, -0.08, 0.0]}, "with_spin_orbit": {"sizes_of_spin_moments_μB": {"Hf": {"from": 0.2, "to": 0.51}, "Fe": 2.21}}, "without_it_on_the_same_k_points": {"sizes_of_spin_moments_μB": {"Hf": {"from": 0.2, "to": 0.52}, "Fe": 2.22}}, "list_of_orders": [{"order": "the ground state's order (spins opposed in none of the Fe–Fe pairs at 2.42 Å, none at 2.58 Å, none at 4.33 Å and half at 4.36 Å)", "energy_meV_per_magnetic_atom": -7.3}, {"order": "parallel spins on Fe with Hf opposed", "energy_meV_per_magnetic_atom": 0}, {"order": "spins opposed in none of the Fe–Fe pairs at 2.42 Å, none at 2.58 Å, none at 4.33 Å and all at 4.36 Å", "energy_meV_per_magnetic_atom": 2.7}, {"order": "spins opposed in none of the Fe–Fe pairs at 2.42 Å, 2/3 at 2.58 Å, 2/3 at 4.33 Å and 2/3 at 4.36 Å", "energy_meV_per_magnetic_atom": 108}]}, "structure": {"cell": {"a": 5.012, "c": 8.167}, "sites": [["Hf", "4f", "1/3", "2/3", 0.0644], ["Fe", "6h", 0.8281, 0.6562, 0.25], ["Al", "2a", 0, 0, 0]], "relaxed_in": "r²SCAN", "starting_structure": "a calculated one from the Alexandria database"}, "ground_state": {"method": "r²SCAN", "program": "dft", "energy_above_hull_meV_per_atom": 0}, "notes_on_the_results": {"notes": ["By their coarse meshes of k-points, the list's energies can be several meV off.", "Spins are parallel out to 2.58 Å, and opposed in 1/4 of the Fe–Fe pairs at 4.34 Å and in half at 4.98 Å. The spins form (001) layers 4.1 Å apart, two up and two down.", "This is the lowest state found from 21 collinear starts. The list's distances and energies, per Fe, are from rougher runs with fewer k-points, on the structure relaxed from parallel spins. With the two compared states relaxed and with the full k-points, this state lies 7.2 meV per Fe below the state whose large Fe spins are parallel. The list leaves out further states, from +117 up.", "In its magnetic order, a distortion shifts atoms by up to 0.01 Å, which is averaged out in the structure that is given."]}}